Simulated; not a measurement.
{"material": "amorphous Sn₆₀Ga₃₁W₉ oxide", "family": "amorphous oxide semiconductors", "design": {"base": "Sn", "second": "Ga", "second_percent": 31, "third": "W", "third_percent": 9, "fourth": null, "fourth_percent": 0}, "nominal_atomic_percent": {"Ga": 10.56, "O": 65.93, "Sn": 20.44, "W": 3.07}, "method": "The learned potential PET-MAD-S 1.6 cooled 6 melts of about 98 atoms (starting temperature 3200 to 4000 K) at 71 to 88 K/ps, with its pressure corrected to DFT's, to 45% of their starting temperature, and then to 300 K in a few ps. r²SCAN+rVV10 then relaxed each glass's atoms and volume at 0 K. Springs kept the hot anions from pairing. So fast a quench leaves more disorder than a real glass has, and the composition may really crystallise or unmix. VASP then calculated the cells in r²SCAN+rVV10 at one k-point, without spin. A cell counts as relaxed if no force is over 0.15 eV/Å. A learned potential proposes how the ions follow a strain or a field, and directions in which it slides are pinned. That can leave one cell's modulus a fifth too high. The moduli are Voigt's averages, an upper bound. Neighbours are counted within 1.32 times the cation's usual distance to its three nearest anions, and their means are over the cations. The mean bond length averages each kind of bond's median. The formation energy is from the elements' crystals and molecules, whose runs had their own cutoff and k-meshes, with no correction. The electrons' responses are plain r²SCAN's. ε∞ is from our DFT code, by perturbation theory on a 3×3×3 mesh, with the cells as VASP had relaxed them. The ions' part of κ is VASP's, with Born charges from a finite field at one k-point. The spectrum is VASP's, of independent electrons on a 3×3×3 mesh, with the empty bands raised by HSE06's shift. Tauc's line is fitted where α is 30,000 to 200,000 per cm, and no gap is given where it ends well below the cells' lowest transitions. The index is at 633 nm, from our DFT code's ε∞, with that spectrum's dispersion.", "check_against_measurements": {"summary": "Against measurements on dense films and bulk glasses of oxides and oxynitrides, this method's mean error, and its root-mean-square error in a change, were: density 1% low and 5% (45 cases); Young's modulus 18% low and 21% (29 cases); index 1% high and 3% (34 cases); dielectric constant κ 3% low and 37% (76 cases); Tauc gap 13% low and 23% (31 cases, and 1 with no value). Over amorphous materials of all sorts, they were 1% high and 2% for 50 bond lengths, and 1% high and 13% for 53 coordination numbers. No formation energy or thermal conductivity was compared. Those cases had ε∞ from VASP's finite field at one k-point, so the index and κ with our DFT code's ε∞ haven't been compared with measurements.", "properties": {"density": {"bar": "met", "least_change_taken_as_resolved": "12%"}, "Young's modulus": {"bar": "missed, with an error in a change of 21% (23% among films), against a bar of 11% and 64% for predicting no change", "least_change_taken_as_resolved": "26%"}, "refractive index": {"bar": "missed, with an error in a change of 4.1% among films, against a bar of 3.5% and 19% for predicting no change", "least_change_taken_as_resolved": "7%"}, "dielectric constant κ": {"bar": "missed, with an error in a change of 37% (45% among films), against a bar of 15% and 90% for predicting no change", "least_change_taken_as_resolved": "57%"}, "mean bond length": {"bar": "missed, with an error in a change of 2.7% among films, against a bar of 2% and 22% for predicting no change", "least_change_taken_as_resolved": "4%"}, "mean coordination number": {"bar": "missed, with an error in a change of 13% (15% among films), against a bar of 10% and 69% for predicting no change", "least_change_taken_as_resolved": "17%"}}}, "density_g_per_cm3": {"mean": 6.367, "standard_error": 0.045, "cells": 6}, "youngs_modulus_gpa": {"mean": 122.932, "standard_error": 3.78, "cells": 6}, "refractive_index": {"mean": 2.078, "standard_error": 0.013, "cells": 4}, "static_dielectric_constant": {"mean": 14.018, "standard_error": 0.689, "cells": 4}, "tauc_gap_ev": {"mean": 2.937, "standard_error": 0.04, "cells": 4}, "mean_coordination": {"mean": 5.488, "standard_error": 0.041, "cells": 6}, "mean_bond_length_angstrom": {"mean": 2.004, "standard_error": 0.005, "cells": 6}, "formation_energy_ev_per_atom": {"mean": -1.857, "standard_error": 0.002, "cells": 6}, "reuss_lower_bound_on_youngs_modulus_gpa": 113.656, "neighbours": {"Ga": {"O": {"number": 4.839, "median_distance_angstrom": 1.912}}, "O": {"Ga": {"number": 0.771, "median_distance_angstrom": 1.912}, "Sn": {"number": 1.812, "median_distance_angstrom": 2.064}, "W": {"number": 0.252, "median_distance_angstrom": 1.855}}, "Sn": {"O": {"number": 5.826, "median_distance_angstrom": 2.064}}, "W": {"O": {"number": 5.444, "median_distance_angstrom": 1.855}}}, "spectrum": {"note": "Near and below the gap it includes the defect states that so fast a quench leaves.", "photon_energy_ev": [1.9, 2.4, 2.9, 3.4, 3.9, 4.4, 4.9, 5.4, 5.9], "epsilon_2": [0.0, 0.0, 0.032, 0.229, 0.508, 0.887, 1.373, 1.871, 2.43]}, "notes_on_the_results": {"remarks": ["HSE06's highest filled and lowest empty levels at Γ, which may be a defect's, lie 2.80, 2.61, 2.57, 2.60 eV apart in the cells. It puts the six levels on each side of the gap 1.13 eV further apart, on average, than r²SCAN does.", "Tauc's line is fitted to the cells' mean r²SCAN spectrum of independent electrons, raised by that much, where α is 30,000 to 200,000 cm⁻¹. α first reaches 10,000 cm⁻¹ at 3.30 eV and 100,000 cm⁻¹ at 4.55 eV.", "The cells' own indices are 2.066, 2.056, 2.115, 2.075, and those cells' mean density is 6.311 g/cm³."]}, "run_times": ["r²SCAN response to a field in our DFT code, 4 runs (97 to 102 atoms): 26 to 35 s each on one H100."]}